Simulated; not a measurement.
{"defect": "a dangling bond on Si, backed by two Si and one O", "passivant": "B in place of the Si", "place": "0.5 Å into the Si from interface 4, the lower (001) face of Si under SiO₂", "stack": "HfO₂/SiO₂ on Si(001)", "series": ["one dangling bond's passivants (at H114, a dangling bond on Si, backed by two Si and one O) in a stack of HfO₂/SiO₂ on Si(001), by the passivant", "B in place of the Si on the dangling bonds in a stack of HfO₂/SiO₂ on Si(001)", "B in place of the X (X is the site's own atom), at the dangling bond that H114 leaves in a stack of HfO₂/SiO₂ on Si(001), and in stacks of the same bonding, by the channel's share of Ge"], "model": "The clean cell has 289 atoms and is 10.9 × 10.9 Å in the plane. It repeats 16 Å of Si, 6 Å of amorphous SiO₂, 10 Å of amorphous HfO₂ and 6 Å of amorphous SiO₂, with no vacuum. The cell is a periodic stack of 16 Å of Si(001), at its own r²SCAN lattice in the plane, and 10 Å of amorphous HfO₂, of about 9.5 g/cm³, with 6 Å of amorphous SiO₂ between them on each side. The channel's two faces have 24 Si–O and 4 Si–H bonds, and 2 Si–Si between their own atoms. The film has just enough oxygen to close every shell. The learned potentials NEP89 and PET-MAD melted the film and cooled it over about 160 ps, with restraints that kept the faces' chosen bonds, the layers and a small dipole, and kept it from crystallising. It was chosen from several such quenches for a clean gap and a weak field in the channel, in r²SCAN. r²SCAN made and undid 24 defects in it, to let it settle, and relaxed its atoms and its period. A real interface has many local structures, and this is only one model.", "method": "Plane-wave PAW DFT in our DFT code, with waves that fade out about a cutoff of 510 eV and end at 561, the one k-point (¼, ¼, ¼) and 0.01 eV of Gaussian smearing. The meta-GGA r²SCAN and the screened hybrid HSE06 each relaxed all the atoms, at a fixed lattice. The learned potential PET-MAD, which knows no charge, relaxed 10 starts of the bare defect and 14 with the passivant, and proposed their forms. Rough neutral single points, and then the relaxed states' orbitals, suggested which charges could be stable with the Fermi level between about -1.6 and 2.7 eV on HSE06's scale below. No charge past ±4 was tried, nor past ±2 in a cell that differs from the clean one only by an O atom or an added H. r²SCAN relaxed the likeliest forms, and any that were built by rule, with the charge +1, 0 or −1 when bare and +2, +1, 0, −1 or −2 with the passivant. HSE06 relaxed the lowest of them, and further starts. Each charge's lowest state was then solved again with a free spin and a search for lower electronic states. A charge counts only if it stays at the defect, and its periodic images are removed by this study's own solution of Komsa and Pasquarello's model for layered dielectrics. The single points are only of the charges that HSE06 holds. So small a cell can't show a shallow level. A layer's band edges are calculated apart, in the same functional on a k-mesh, and lined up by the potential at its inner atoms. They are the bulk material's, and lack a thin layer's confinement, though a monolayer's are those of the lone sheet. A crystal's have r²SCAN's shift from spin–orbit coupling, which nothing else has, and a glass's lie in the tails of its bands. No energy has vibrations or temperature.", "known_errors": "Against 10 measured activation energies of H₂'s reaction with dangling bonds and of the H's loss, with zero-point terms, HSE06 was 0.35 eV off on average (16% of their size). That missed our marks, but beat predicting no change between like cases. The others' mean misses were: HISS 0.36 eV (17%), r²SCAN 0.39 eV (18%). At the Si and Ge of a channel, its barriers counted from H₂ in the gas were on average 0.33 eV too low (21%), and its energies to free an H atom 0.48 eV too high (18%). Some of the measured barriers count from H₂ dissolved in the oxide, which could move that first error by 0.1 eV (6%) either way. Those are all in Si, SiGe, SiC or SiO₂, and no other material's, passivant's or step's energy was checked. r²SCAN's anharmonic X–H stretches were on average 2.6% from 12 measured ones, some of them on free surfaces. That failed our check, as it did no better between like cases than predicting no change. Against 10 measured levels of dangling bonds at Si and SiC under SiO₂, HSE06 was 0.58 eV off on average (28% of the gap). That failed our check, as it did no better between like cases than predicting no change. On Si its +1/0 levels were on average 0.31 eV too low (28%), and its 0/−1 levels 0.13 eV too high (12%). On SiC those of a C adatom over a second-layer C, which may not be the measured centre, were 2.01 eV too high (62%). Against 46 measured levels of main-group defects in bulk crystals, placed in the middle of such stacks' channels, HSE06 gave a value for 43, and was 0.13 eV off on average (7% of the gap). That missed our marks, but beat predicting no change between like cases. Against 24 measured levels of transition metals placed likewise, HSE06 was 0.18 eV off on average (13% of the gap). That passed our check. Against 9 measured levels in insulators, which are less surely assigned, HSE06 gave a value for 7, and was 0.54 eV off on average (8% of the insulator's calculated gap), mostly too low. That missed our marks, but beat predicting no change between like cases. Against 36 measured valence offsets at insulators, HSE06 was 0.73 eV off on average (36% of their size), mostly too low. That missed our marks, but beat predicting no change between like cases. HSE06's isotropic hyperfine couplings were a median of 22% from 9 measured ones. That missed our marks, but beat predicting no change between like cases. This stack's HSE06 barrier for holes from Si into amorphous SiO₂, as a mean over its interfaces, is 0.61 eV (14%) under the median of 4 laboratories' measurements. This stack's HSE06 barrier for holes from amorphous HfO₂ into amorphous SiO₂, as a mean over its interfaces, is 0.54 eV (53%) under the median of 2 laboratories' measurements. This stack's HSE06 barrier for electrons from the valence edge of Si into amorphous SiO₂, as a mean over its interfaces, is 0.63 eV (15%) under the median of 2 laboratories' measurements. A 4×4 k-mesh moved r²SCAN's formation energies of seven defects by up to 0.03 eV (about 1%) in a stack on Si that is 12 Å wide, and a Si vacancy's by 0.18 eV (about 5%) in one of 11 Å. The search for forms had one round unless the method says two, and it can miss a lower one, above all in a glass. After one round, a harder search put some charge over 0.1 eV lower in r²SCAN in 18 of 70 random defects, by 0.55 eV on average (19% of those formation energies) and up to 1.3. After two, a third round did so in 8 of 50 others, by 0.47 eV on average (23% of those formation energies) and up to 1.0. A state with fewer than two unpaired electrons had our DFT code's light search for lower electronic states, and its standard one lowered none of 180 such states. In 139 defects, VASP's r²SCAN levels on the same structures differed by 0.02 eV on average (0.8% of the first layer's HSE06 gap). In 73 cases drawn at random, a wider search from another seed found a passivated form over 0.1 eV lower in r²SCAN for 21, by up to 3.44 eV (74% of its binding energy). In 69 cases, VASP's r²SCAN binding energy on the same structures differed by 0.03 eV on average (0.5%).", "notes": ["With the passivant: Other charges were tried only in r²SCAN, which gave none that HSE06 took up. This cell can't show a shallow level."], "conventions": "Edges, levels and orbitals count from each functional's own valence edge of Si, where that layer comes nearest to the bare defect. A built-in field makes that edge vary with depth, which moves any energy that changes the charge. A binding energy is what it takes to remove the passivant, and a reaction energy is negative where passivation gives energy off. A solid element has its r²SCAN structure, a dense k-mesh, and no spin unless it's Cr, Mn, Fe, Co or Ni. An energy at an edge or at mid-gap has the Fermi level there in Si, and each defect in its lowest held charge. Atoms keep their numbers in the clean stack, added ones follow those, and z runs across the layers. Each near atom is at its periodic image nearest the defect, so a bond may cross the cell's edge. An IAO charge is an atom's charge in our DFT code's intrinsic atomic orbitals.", "band_edges_eV": {"HSE06": {"Si": {"valence": 0.0, "conduction": 1.13}, "amorphous HfO₂": {"valence": -3.22, "conduction": 2.34}, "amorphous SiO₂": {"valence": -3.77, "conduction": 3.7}}, "HISS": {"Si": {"valence": 0.0, "conduction": 1.41}, "amorphous HfO₂": {"valence": -3.63, "conduction": 2.73}, "amorphous SiO₂": {"valence": -4.29, "conduction": 4.25}}, "TASK": {"Si": {"valence": 0.0, "conduction": 1.0}, "amorphous HfO₂": {"valence": -2.97, "conduction": 2.35}, "amorphous SiO₂": {"valence": -3.56, "conduction": 4.93}}, "r²SCAN": {"Si": {"valence": 0.0, "conduction": 0.76}, "amorphous HfO₂": {"valence": -2.72, "conduction": 1.73}, "amorphous SiO₂": {"valence": -3.18, "conduction": 3.18}}, "G₀W₀ from HSE06, in the bulk crystal, on HSE06's scale, with no like correction to the defect's levels": {"known_error": "G₀W₀'s edges aren't shown to be better than the hybrids'. It has no vertex terms or vibrations, its gap of Si is 1.41 eV, or 26% over the 1.12 measured at room temperature, and a start from r²SCAN made seven crystals' gaps 6 to 15% narrower.", "Si": {"valence": -0.55, "conduction": 0.86}}}, "reaction_energy_at_mid-gap_eV": {"exchanging atoms with α-rhombohedral B and Si": {"HSE06": -0.36, "HISS": -0.3, "r²SCAN": -0.29}}, "effect on the gap of Si": {"bare, it has a deep level in the gap; with the passivant, it is neutral across the gap": ["HSE06", "HISS"], "bare, it is neutral across the gap; with the passivant, it is neutral across the gap": ["r²SCAN"]}, "lowest_held_charges_as_the_Fermi_level_rises_through_that_gap": {"bare": {"HSE06": ["+1", "0", "−1"], "HISS": ["+1", "0"], "TASK": ["0", "−1"], "r²SCAN": ["0"]}, "passivated": {"HSE06": ["0"], "HISS": ["0"], "r²SCAN": ["0"]}}, "charge_transition_levels_eV": {"bare": {"+1/0": {"HSE06": 0.24, "HISS": 0.35, "TASK": -0.19, "r²SCAN": -0.03}, "0/−1": {"HSE06": 1.09, "HISS": 1.45, "TASK": 0.81, "r²SCAN": 0.84}}, "passivated": "No deep level was found."}, "agreement_of_the_functionals": {"all_give_the_reaction_with_the_elements_one_sign": true, "all_give_one_effect_on_the_gap": false}, "bare_at_mid-gap_in_HSE06": [{"charge": "0", "net_spin_moment_mu_B": 1, "atoms": [{"atom": "Si4", "bonds_angstrom": {"O110": 1.639, "Si10": 2.335, "Si15": 2.344}, "bond_angles_degrees": [103.5, 103.7, 115.3], "iao_charge": 0.53, "iao_charge_in_the_clean_stack": 0.7}], "largest_move_of_a_host_atom_angstrom": {"within 5 Å": 0.03, "beyond": 0.01}, "hirshfeld_spins": {"Si4": 0.59}, "hyperfine_couplings_MHz": [{"atom": "Si4", "isotope": "Si-29", "isotropic": -445.8, "principal_values": [-576.1, -382.0, -379.4]}, {"atom": "Si15", "isotope": "Si-29", "isotropic": -39.5, "principal_values": [-52.4, -34.1, -32.2]}, {"atom": "Si10", "isotope": "Si-29", "isotropic": -35.4, "principal_values": [-52.0, -27.9, -26.2]}, {"atom": "O110", "isotope": "O-17", "isotropic": -28.4, "principal_values": [-45.4, -20.3, -19.6]}], "localised_orbitals": [{"eV": -0.21, "spin": "up", "filling": 1.0, "share_on_the_near_atoms": 0.72, "largest_shares": {"Si4": 0.39, "Si10": 0.07, "Si15": 0.07}}, {"eV": 1.5, "spin": "down", "filling": 0.0, "share_on_the_near_atoms": 0.47, "largest_shares": {"Si4": 0.22, "Si10": 0.05, "Si15": 0.05}}], "included_correction_for_periodic_images_eV": 0.0}], "passivated_in_HSE06": [{"charge": "0", "net_spin_moment_mu_B": 0, "atoms": [{"atom": "B290", "bonds_angstrom": {"O110": 1.341, "Si10": 2.053, "Si15": 2.067}, "bond_angles_degrees": [113.4, 115.1, 127.8], "iao_charge": 0.04}], "new_bonds_angstrom": {"Si10–B290": 2.05, "Si15–B290": 2.07, "O110–B290": 1.34}, "largest_move_of_a_host_atom_angstrom": {"within 5 Å": 0.25, "beyond": 0.06}, "included_correction_for_periodic_images_eV": 0.0, "near_atoms_angstrom": {"B290": [0.0, 0.0, 0.0], "O110": [-0.76, -0.83, -0.73], "Si10": [-0.95, 1.69, 0.66], "Si15": [1.68, -0.9, 0.8], "Si3": [-1.83, -2.08, -0.49], "Si19": [-2.33, 0.37, 2.09], "Si20": [0.49, -2.37, 2.21], "Si18": [0.41, 3.07, 2.05], "Si28": [-0.95, -0.99, 3.47], "Si23": [3.14, 0.4, 2.12], "Si11": [-3.63, -1.0, 0.63], "O113": [-1.93, -2.75, -1.96], "Si12": [-0.83, -3.72, 0.81], "Si7": [3.28, -2.15, -0.42], "Si1": [-2.23, 3.39, -0.51], "Si29": [1.77, 1.75, 3.47], "O117": [2.91, -2.77, -1.89]}}], "charges_tried_and_not_held_with_the_passivant": {"r²SCAN": {"+2": "a hole lay in the stack's own filled states, wholly or in part", "+1": "a hole lay in the stack's own filled states, wholly or in part", "−1": "an electron lay in the stack's own empty states, wholly or in part", "−2": "an electron lay in the stack's own empty states, wholly or in part"}}, "run_times": ["r²SCAN relaxation in our DFT code, 8 runs (288 to 289 atoms): 156 to 419 s each on 16 vCPUs (AMD EPYC).", "search of the defect's forms with the learned potential PET-MAD, 2 runs (288 atoms): 184 to 217 s each on 16 vCPUs (AMD EPYC, Intel Xeon).", "r²SCAN single point with a search for lower states in our DFT code, 4 runs (288 to 289 atoms): 178 to 236 s each on 32 vCPUs (AMD EPYC).", "r²SCAN rough single points on the proposed forms in our DFT code, 3 runs (288 atoms): 101 to 190 s each on 16 vCPUs (AMD EPYC, Intel Xeon).", "HSE06 relaxation in our DFT code (289 atoms): 481 s on 32 vCPUs (AMD EPYC).", "HSE06 single point with a search for lower states in our DFT code, 3 runs (288 to 289 atoms): 65 to 77 s each on one H100.", "HSE06 relaxation in our DFT code, 2 runs (288 atoms): 23 s each on one H200.", "HSE06 relaxation in our DFT code, 2 runs (288 atoms): 38 to 43 s each on one H100.", "HSE06 single point with a search for lower states in our DFT code, 2 runs (288 atoms): 70 s each on one H200.", "HISS single point with a search for lower states in our DFT code, 4 runs (288 to 289 atoms): 90 to 111 s each on one H200.", "TASK single point with a search for lower states in our DFT code, 4 runs (288 to 289 atoms): 183 to 395 s each on 32 vCPUs (AMD EPYC).", "r²SCAN relaxation in our DFT code, 9 runs (288 atoms): 15 to 34 s each on one H100.", "r²SCAN single point with a search for lower states in our DFT code (288 atoms): 22 s on one H100.", "HISS single point with a search for lower states in our DFT code (288 atoms): 102 s on one H100."]}